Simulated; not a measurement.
{"formula": "GaN", "space_group": "P6_3mc", "property": "the band gap in the modified Becke–Johnson potential, a semilocal stand-in for a hybrid", "method": {"name": "the mBJ potential, starting from the crystal as relaxed in r²SCAN", "program": "VASP 6.6.1", "run_in": "mBJ", "in_general": "Tran and Blaha's potential (2009) is made for gaps. It is self-consistent on the ground state's structure and magnetic order, without spin–orbit coupling. In our tests against measured gaps, it erred by 0.2 eV without bias for 29 common s–p semiconductors, where r²SCAN was 0.55 too low. mBJ averaged 0.7 too low for wide-gap insulators, 0.4 for empty d shells and 1.3 for copper(I). Open d shells can be far off. VASP gives the potential and its levels, and our own scripts find the band edges.", "caveats": ["The authors of mBJ fitted its two parameters to the measured band gaps of 23 solids, and this crystal may have been among them."]}, "structure": {"cell": {"a": 3.183, "c": 5.183}, "sites": [["Ga", "2b", "1/3", "2/3", 0], ["N", "2b", "1/3", "2/3", 0.3769]], "relaxed_in": "r²SCAN", "starting_structure": "a calculated one from the Materials Project"}, "values": {"band_gap_in_mBJ_in_eV": 3.1, "excess_of_the_least_direct_gap_over_the_band_gap_in_mBJ_in_eV": 0}, "notes_on_the_results": {"notes": ["Band gap in mBJ, by VASP, on the structure that r²SCAN gave: 3.10 eV, direct, at Γ.", "The potential's strength c, which follows from the cell's mean of |∇ρ|/ρ, is 1.33. Becke and Johnson's own potential has c = 1.", "Band gap in r²SCAN itself, by our DFT code in the ground state: 2.35 eV, direct, at Γ."]}, "run_times": {"this_calculation": ["VASP, mBJ ground state and band-edge search (4 atoms, 245 k-points): 1.9 min on 16 vCPUs (Intel Xeon)."]}}